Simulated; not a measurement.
{"material": "W(110) on Ta₂O₅(111) (B-type pentoxide structure)", "family": "metal films on oxides and halides", "design": {"metal": "W(110)", "substrate": "Ta2O5(111)"}, "interface": "W(110) on Ta₂O₅(111) (B-type pentoxide structure)", "metal_structure": "bcc", "model": "A clean film on a clean face, at 0 K. It is strained to a common cell with at least six of its atoms to a layer, and never to a smaller one or a multiple of that, even where the two lattices match, so it usually meets the face at many different sites. The work of adhesion is the work to part them, or twice the metal's surface energy if that is less. The contact angle follows from it by the Young–Dupré equation.", "method": "r²SCAN+rVV10 with PAW at 450 eV, in the DFT code. The learned potential PET-MAD searched for the face's reconstruction and the film's placing, and DFT relaxed the lowest that it found, with the ceramic's lower half held and the film's outer layers rigid. There is no dipole correction. Each material's crystal and surface energy, and an insulator's band edges, were calculated once beforehand, and aren't among this design's timed runs.", "check_against_measurements": {"summary": "The work of adhesion was compared with published wetting, mostly read at second hand (Harding 1970, Ogino 1973, Li 1992, Gladkikh 2015, and others). Nearly all is of liquid drops, whose works were divided by 0.78, the median ratio of the liquids' measured tensions to the calculated surface energies. On 46 pairs, changes were 0.73 J/m² off, against 0.84 for predicting none, but changes of substrate alone were no better than predicting none, and Fe, Co and Ni on silica came out about 1 J/m² too low. So the least change is supported only for a change of metal. A single contact angle, fitted to all pairs, does better, at 0.60. Pairs that reacted in the laboratory were left out, though some are allowed here, such as Ti on MgO. The angle was not scored, and the height and the barrier are unchecked. Three pairs that were found later, on Y₂O₃ and BaTiO₃, were missed by 0.4 to 0.6 J/m², and leave those figures nearly as they are. Only 16 of the listed crystals were compared, so the rest are unchecked, as are films of Sb, Bi and compounds.", "properties": {"work of adhesion": {"bar": "missed, with an error in a change of 0.73 J/m² where at most 0.45 was allowed, and 73% of signs right where 80% were needed", "least_change_taken_as_resolved": "0.8 J/m²"}}, "failed": {"a work of adhesion's change between two substrates": "an error in a change of 0.68 J/m², against a bar of 0.45 and 0.60 for predicting no change"}}, "warnings": ["There is no Hubbard U, and no spin unless the metal is a magnet, so electrons that pass to the oxide's cations are poorly described."], "work_of_adhesion_J_per_m2": 1.81, "work_to_part_J_per_m2": 1.81, "work_to_part_before_sides_relax_J_per_m2": 3.69, "work_to_part_by_PET_MAD_J_per_m2": 1.23, "given_back_as_sides_relax_J_per_m2": {"film": 0.15, "ceramic": 1.73}, "contact_angle_degrees": 122, "metal_surface_energy_J_per_m2": 3.91, "ceramic_surface_energy_mean_of_both_faces_J_per_m2": 1.17, "first_layer_above_highest_ceramic_atom_angstrom": 1.43, "first_layer_to_nearest_ceramic_atom": {"W–O": {"least_angstrom": 2.03, "mean_angstrom": 2.33, "film_atoms": 14, "film_atoms_near_the_least": 11, "near_means_within_angstrom": 0.35}, "W–Ta": {"least_angstrom": 2.68, "mean_angstrom": 3.15, "film_atoms": 14, "film_atoms_near_the_least": 8, "near_means_within_angstrom": 0.35}}, "in_the_top_angstrom_of_a_cell_of_the_bare_face": "5 O and 2 Ta", "area_angstrom2": 100.1, "film_principal_strains": [0.0216, -0.0092], "angle_as_laid_between_film_shortest_in_plane_bond_and_face_shortest_repeat_degrees": 22.7, "k_mesh": [4, 2, 1], "electron_barrier_with_HSE06_edges_eV": 1.09, "ceramic_HSE06_gap_on_its_mesh_eV": 4.79, "barrier_range_over_the_middle_atoms_eV": 0.61, "barrier_definition": "The bulk's HSE06 conduction edge, lined up on the electrostatic potential at the slab's middle atoms, less the slab's r²SCAN+rVV10 Fermi level. The range is the span of those atoms' line-ups. That span is between single sites of a thin, relaxed slab, and isn't the mean's error. In 173 test designs the innermost atoms alone moved the mean by at most about 0.25 eV.", "bulk_HSE06_and_r2SCAN_edges_seconds_on_16_CPUs": 100, "crystals": ["Ta₂O₅ is indexed in C2/c, with a = 12.782 Å, b = 4.846 Å, c = 5.512 Å, β = 104.2°, as DFT relaxed it. It started from the Crystallography Open Database's entry 1528678, of Nb2O5, which PET-MAD relaxed first."], "structure_relaxed_by_PET_MAD": {"cell_angstrom": [[6.835, 0.0, 0.0], [-0.906, 14.651, 0.0], [0.0, 0.0, 28.778]], "elements": ["O", "O", "O", "O", "O", "O", "Ta", "Ta", "O", "O", "Ta", "Ta", "O", "O", "O", "O", "Ta", "Ta", "O", "O", "Ta", "Ta", "O", "O", "O", "O", "O", "O", "O", "O", "O", "O", "O", "O", "Ta", "Ta", "O", "O", "Ta", "Ta", "O", "O", "O", "O", "Ta", "Ta", "O", "O", "Ta", "Ta", "O", "O", "O", "O", "O", "O", "O", "O", "O", "O", "O", "O", "Ta", "Ta", "O", "O", "Ta", "Ta", "O", "O", "O", "O", "Ta", "Ta", "O", "O", "Ta", "Ta", "O", "O", "O", "O", "O", "O", "W", "W", "W", "W", "W", "W", "W", "W", "W", "W", "W", "W", "W", "W", "W", "W", "W", "W", "W", "W", "W", "W", "W", "W", "W", "W", "W", "W", "W", "W", "W", "W", "W", "W", "W", "W", "W", "W", "W", "W", "W", "W", "W", "W", "W", "W", "W", "W", "W", "W", "W", "W", "W", "W", "W", "W"], "positions_angstrom": [[2.643, 1.044, 5.5], [2.19, 8.37, 5.5], [-0.392, 14.304, 5.936], [0.061, 6.979, 5.936], [0.587, 2.85, 6.247], [0.134, 10.175, 6.247], [2.49, 2.67, 6.421], [2.038, 9.995, 6.421], [4.475, 2.781, 6.409], [4.022, 10.106, 6.409], [2.071, 6.576, 6.381], [1.618, 13.901, 6.381], [2.413, 4.797, 5.952], [1.961, 12.122, 5.952], [5.806, 4.953, 7.202], [5.353, 12.278, 7.202], [5.96, 3.128, 7.468], [5.508, 10.454, 7.468], [3.934, 6.97, 7.013], [3.481, 14.296, 7.013], [5.79, 6.835, 7.433], [5.337, 14.161, 7.433], [1.188, 6.394, 7.989], [0.735, 13.72, 7.989], [2.382, 2.05, 8.139], [1.929, 9.376, 8.139], [6.637, 1.28, 8.318], [6.184, 8.605, 8.318], [0.588, 3.772, 9.036], [0.135, 11.097, 9.036], [4.845, 3.111, 9.109], [4.392, 10.436, 9.109], [5.779, 6.126, 9.492], [5.326, 13.452, 9.492], [1.007, 5.528, 9.813], [0.554, 12.854, 9.813], [2.915, 5.445, 9.83], [2.462, 12.77, 9.83], [1.219, 1.891, 9.84], [0.767, 9.217, 9.84], [1.555, 0.135, 10.263], [1.102, 7.46, 10.263], [4.431, 0.711, 10.404], [3.978, 8.036, 10.404], [4.321, 6.263, 10.789], [3.863, 13.604, 10.805], [2.609, 2.703, 10.872], [2.162, 10.029, 10.861], [4.524, 2.643, 10.826], [4.074, 9.938, 10.824], [6.57, 2.086, 11.172], [6.119, 9.421, 11.193], [0.743, 5.036, 11.607], [0.321, 12.333, 11.617], [4.974, 4.403, 11.675], [4.572, 11.685, 11.714], [5.735, 6.857, 12.308], [5.271, 14.211, 12.281], [3.151, 6.208, 12.403], [2.726, 13.442, 12.402], [4.524, 1.9, 12.858], [4.027, 9.081, 12.871], [6.427, 1.304, 13.114], [5.931, 8.611, 13.154], [1.511, 1.012, 13.18], [1.027, 8.697, 13.306], [6.414, 5.01, 13.133], [5.951, 12.244, 13.108], [6.709, 3.247, 13.539], [5.984, 10.534, 13.85], [2.755, 3.567, 14.183], [3.164, 11.09, 14.34], [2.97, 1.661, 14.107], [2.536, 9.235, 14.265], [0.95, 5.692, 14.325], [0.722, 12.665, 14.3], [2.967, 5.471, 14.091], [2.636, 12.936, 14.216], [4.9, 5.302, 14.459], [4.909, 13.056, 14.52], [6.4, 1.158, 15.058], [5.64, 7.986, 14.918], [3.141, 14.789, 14.592], [3.081, 7.379, 14.868], [10.078, 11.361, 16.572], [7.618, 12.58, 16.538], [5.084, 13.432, 16.488], [9.37, 14.672, 16.586], [6.954, 15.738, 16.601], [4.445, 16.763, 16.628], [8.787, 17.843, 16.502], [6.254, 18.888, 16.708], [3.814, 19.837, 16.605], [8.033, 21.017, 16.604], [5.606, 22.064, 16.654], [3.104, 22.953, 16.56], [7.388, 24.092, 16.805], [5.842, 10.463, 16.677], [3.641, 9.933, 18.832], [7.971, 11.036, 18.854], [5.445, 12.032, 18.764], [9.778, 13.08, 18.788], [7.255, 14.142, 18.784], [4.757, 15.176, 18.762], [9.104, 16.24, 18.815], [6.622, 17.284, 18.784], [4.076, 18.312, 18.821], [8.452, 19.37, 18.8], [5.926, 20.391, 18.834], [3.423, 21.443, 18.797], [7.764, 22.475, 18.868], [5.219, 23.548, 18.835], [10.127, 11.513, 21.042], [7.622, 12.56, 21.042], [5.116, 13.606, 21.042], [9.445, 14.653, 21.042], [6.939, 15.699, 21.042], [4.434, 16.746, 21.042], [8.763, 17.792, 21.042], [6.257, 18.839, 21.042], [3.751, 19.885, 21.042], [8.081, 20.932, 21.042], [5.575, 21.978, 21.042], [3.069, 23.025, 21.042], [7.398, 24.071, 21.042], [5.798, 10.467, 21.042], [3.634, 9.944, 23.278], [7.963, 10.99, 23.278], [5.457, 12.036, 23.278], [9.786, 13.083, 23.278], [7.28, 14.13, 23.278], [4.775, 15.176, 23.278], [9.104, 16.222, 23.278], [6.598, 17.269, 23.278], [4.093, 18.315, 23.278], [8.422, 19.362, 23.278], [5.916, 20.408, 23.278], [3.41, 21.455, 23.278], [7.739, 22.501, 23.278], [5.234, 23.548, 23.278]]}, "structure_relaxed_by_DFT": {"cell_angstrom": [[6.835, 0.0, 0.0], [-0.906, 14.651, 0.0], [0.0, 0.0, 28.778]], "elements": ["O", "O", "O", "O", "O", "O", "Ta", "Ta", "O", "O", "Ta", "Ta", "O", "O", "O", "O", "Ta", "Ta", "O", "O", "Ta", "Ta", "O", "O", "O", "O", "O", "O", "O", "O", "O", "O", "O", "O", "Ta", "Ta", "O", "O", "Ta", "Ta", "O", "O", "O", "O", "Ta", "Ta", "O", "O", "Ta", "Ta", "O", "O", "O", "O", "O", "O", "O", "O", "O", "O", "O", "O", "Ta", "Ta", "O", "O", "Ta", "Ta", "O", "O", "O", "O", "Ta", "Ta", "O", "O", "Ta", "Ta", "O", "O", "O", "O", "O", "O", "W", "W", "W", "W", "W", "W", "W", "W", "W", "W", "W", "W", "W", "W", "W", "W", "W", "W", "W", "W", "W", "W", "W", "W", "W", "W", "W", "W", "W", "W", "W", "W", "W", "W", "W", "W", "W", "W", "W", "W", "W", "W", "W", "W", "W", "W", "W", "W", "W", "W", "W", "W", "W", "W", "W", "W"], "positions_angstrom": [[2.643, 1.044, 5.5], [2.19, 8.37, 5.5], [-0.392, 14.304, 5.936], [0.061, 6.979, 5.936], [0.587, 2.85, 6.247], [0.134, 10.175, 6.247], [2.49, 2.67, 6.421], [2.038, 9.995, 6.421], [4.475, 2.781, 6.409], [4.022, 10.106, 6.409], [2.071, 6.576, 6.381], [1.618, 13.901, 6.381], [2.413, 4.797, 5.952], [1.961, 12.122, 5.952], [5.806, 4.953, 7.202], [5.353, 12.278, 7.202], [5.96, 3.128, 7.468], [5.508, 10.454, 7.468], [3.934, 6.97, 7.013], [3.481, 14.296, 7.013], [5.79, 6.835, 7.433], [5.337, 14.161, 7.433], [1.188, 6.394, 7.989], [0.735, 13.72, 7.989], [2.382, 2.05, 8.139], [1.929, 9.376, 8.139], [6.637, 1.28, 8.318], [6.184, 8.605, 8.318], [0.588, 3.772, 9.036], [0.135, 11.097, 9.036], [4.845, 3.111, 9.109], [4.392, 10.436, 9.109], [5.779, 6.126, 9.492], [5.326, 13.452, 9.492], [1.007, 5.528, 9.813], [0.554, 12.854, 9.813], [2.915, 5.445, 9.83], [2.462, 12.77, 9.83], [1.219, 1.891, 9.84], [0.767, 9.217, 9.84], [1.555, 0.135, 10.263], [1.102, 7.46, 10.263], [4.431, 0.711, 10.404], [3.978, 8.036, 10.404], [4.295, 6.26, 10.837], [3.857, 13.597, 10.839], [2.608, 2.707, 10.85], [2.16, 10.044, 10.842], [4.524, 2.626, 10.837], [4.071, 9.937, 10.842], [6.583, 2.079, 11.169], [6.142, 9.451, 11.166], [0.699, 4.96, 11.535], [0.319, 12.32, 11.589], [4.957, 4.396, 11.639], [4.578, 11.685, 11.702], [5.766, 6.868, 12.28], [5.282, 14.215, 12.279], [3.185, 6.236, 12.416], [2.704, 13.469, 12.366], [4.527, 1.932, 12.805], [4.091, 9.146, 12.826], [6.381, 1.283, 13.161], [5.972, 8.607, 13.116], [1.492, 1.084, 13.16], [1.057, 8.785, 13.226], [6.359, 4.964, 13.111], [5.984, 12.222, 13.137], [6.675, 3.208, 13.639], [6.001, 10.544, 13.974], [2.897, 3.62, 14.191], [3.178, 11.149, 14.278], [2.938, 1.695, 14.147], [2.544, 9.284, 14.254], [0.95, 5.746, 14.034], [0.742, 12.721, 14.226], [2.928, 5.526, 14.167], [2.673, 13.005, 14.218], [4.933, 5.376, 14.423], [4.91, 13.059, 14.474], [6.491, 0.951, 15.124], [5.683, 8.029, 14.883], [3.247, 14.867, 14.482], [3.123, 7.463, 14.834], [10.232, 11.482, 16.513], [7.716, 12.652, 16.522], [5.232, 13.651, 16.405], [9.502, 14.772, 16.514], [7.111, 15.81, 16.554], [4.572, 16.87, 16.58], [8.901, 17.936, 16.462], [6.429, 18.983, 16.624], [3.98, 19.942, 16.569], [8.227, 21.126, 16.651], [5.769, 22.112, 16.561], [3.271, 23.054, 16.53], [7.501, 24.184, 16.741], [5.97, 10.562, 16.511], [3.785, 10.046, 18.743], [8.095, 11.135, 18.78], [5.58, 12.132, 18.694], [9.932, 13.177, 18.714], [7.4, 14.243, 18.717], [4.903, 15.279, 18.715], [9.244, 16.33, 18.745], [6.755, 17.381, 18.728], [4.229, 18.408, 18.755], [8.597, 19.459, 18.761], [6.078, 20.5, 18.764], [3.571, 21.554, 18.734], [7.899, 22.598, 18.813], [5.362, 23.643, 18.746], [10.271, 11.614, 20.972], [7.766, 12.661, 20.972], [5.26, 13.707, 20.972], [9.589, 14.754, 20.972], [7.084, 15.8, 20.972], [4.578, 16.846, 20.972], [8.907, 17.893, 20.972], [6.401, 18.94, 20.972], [3.896, 19.986, 20.972], [8.225, 21.032, 20.972], [5.719, 22.079, 20.972], [3.213, 23.125, 20.972], [7.542, 24.172, 20.972], [5.942, 10.568, 20.972], [3.778, 10.044, 23.207], [8.107, 11.091, 23.207], [5.601, 12.137, 23.207], [9.93, 13.184, 23.207], [7.425, 14.23, 23.207], [4.919, 15.277, 23.207], [9.248, 16.323, 23.207], [6.742, 17.37, 23.207], [4.237, 18.416, 23.207], [8.566, 19.463, 23.207], [6.06, 20.509, 23.207], [3.554, 21.556, 23.207], [7.884, 22.602, 23.207], [5.378, 23.649, 23.207]]}, "notes_on_the_results": {"warnings": ["Relaxed from where they part, the two sides would give 1.89 J/m². The work to part is less, since a side lies lower when it's relaxed as it was first made."]}, "run_times": ["search of a film's placings with PET-MAD (140 atoms): 142 s on 16 vCPUs (AMD EPYC).", "r²SCAN+rVV10 relaxation of a slab, 5 runs (56 to 140 atoms): 49 to 1,088 s each on 16 vCPUs (AMD EPYC, Intel Xeon).", "r²SCAN+rVV10 levels of a slab (140 atoms): 102 s on 16 vCPUs (AMD EPYC)."]}